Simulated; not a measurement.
{"formula": "CuSbAsO6", "space_group": "C2/c", "property": "orbital make-up of the electronic states", "method": {"name": "r²SCAN+U (U = 3 eV on Cu), with Löwdin's projections of the states", "program": "our DFT code", "known_error": "In our tests on eleven compounds of Cr to Ni, VASP's U, which acts on other orbitals than our DFT code's, gave the d states 1 to 9 points more of the valence edge, in one made the lowest empty state another band's, and moved the d states' centre up by up to 0.4 eV and the anion's p down by up to 0.6 in the five where those were compared, while another choice of orbitals often changes a share by 10 to 60% of itself."}, "notes": ["Our DFT code projects the states on free atoms' orbitals, made orthogonal by Löwdin's method, and our own script averages over energy, so counts and shares are approximate.", "A shell's centre is the mean energy of the middle 80% of its filled states, over all its element's atoms, and its marks are the means around their 10% and 90% points. Its count includes its share of the bonds, so a formally empty shell has one too.", "What a shell has below the lowest energy that is counted, as in the 2s bands of N, O and F, is left out, so its count can be short.", "Energies are from the valence-band top, and states are counted down to −12 eV, or −17 for Sb 5s and As 4s. A shell may have gaps between its marks, so its centre is a mean and needn't be a level. Weight in a distant band can pull a mark far out, and the centre too.", "The U lowers the filled states of the shell that it acts on and raises the empty ones, so these figures depend on its size.", "The shares of the highest filled and the lowest empty state are means over any states that are degenerate with them. Those within 0.3 eV can differ, since a flatter band nearby can outweigh that state.", "The rest of the states lies in shells that aren't named, such as most elements' outer s, or in no orbital, as between the atoms. Most metals' empty p shells aren't projected on, so their neighbours' counts and shares take in part of that weight.", "These states are calculated without spin–orbit coupling, which would split Sb 5p.", "The remaining notes are on the crystal's structure and ground state.", "In our tests on ten oxides and oxychlorides of divalent Cu, the gap in r²SCAN with a U missed measured ones by 0.4 eV on average, and was from 1.0 too narrow to 0.4 too wide.", "r²SCAN+U can choose the wrong magnetic order, or give one to a crystal that really has none.", "With a U, an order of the d orbitals can distort a crystal far more than it really does."], "caution": "The crystal's structure or ground state is in some doubt; see the notes after the results.", "values": {"filled_shells": {"Cu 3d": {"electrons_per_atom": 9.2, "centre_eV": -3.35, "lower_mark_eV": -5.2, "upper_mark_eV": -1.5}, "Sb 5s": {"electrons_per_atom": 0.7, "centre_eV": -8.25, "lower_mark_eV": -10.2, "upper_mark_eV": -6.1}, "Sb 5p": {"electrons_per_atom": 1.1, "centre_eV": -4.81, "lower_mark_eV": -6.5, "upper_mark_eV": -2.5}, "As 4s": {"electrons_per_atom": 0.7, "centre_eV": -9.67, "lower_mark_eV": -10.4, "upper_mark_eV": -7.4}, "As 4p": {"electrons_per_atom": 1.1, "centre_eV": -5.54, "lower_mark_eV": -6.5, "upper_mark_eV": -3.4}, "O 2p": {"electrons_per_atom": 5.0, "centre_eV": -2.82, "lower_mark_eV": -6.6, "upper_mark_eV": -0.6}}, "shares_within_0.3_eV_of_the_valence_band_top_percent": {"O 2p": 95, "Cu 3d": 3, "the rest": 2}, "shares_within_0.3_eV_of_the_conduction_band_bottom_percent": {"Cu 3d": 72, "O 2p": 21, "the rest": 6}, "shares_of_the_highest_filled_state_percent": {"O 2p": 94, "Cu 3d": 4, "the rest": 2}, "shares_of_the_lowest_empty_state_percent": {"Cu 3d": 74, "O 2p": 18, "Sb 5p": 1, "As 4s": 1, "the rest": 7}}, "structure": {"cell": {"a": 4.933, "b": 8.784, "c": 8.988, "beta": 90.25}, "sites": [["Cu", "4a", 0, 0, 0], ["Sb", "4e", 0, 0.3076, 0.25], ["As", "4e", 0, 0.6381, 0.25], ["O", "8f", 0.1469, 0.485, 0.3634], ["O", "8f", 0.1651, 0.2172, 0.8623], ["O", "8f", 0.1899, 0.1475, 0.3697]], "relaxed_in": "r²SCAN+U (U = 3 eV on Cu)", "starting_structure": "a calculated one from the Alexandria database"}, "ground_state": {"method": "r²SCAN+U", "program": "our DFT code", "energy_above_hull_meV_per_atom": 58, "magnetic_order": "antiferromagnetic"}, "notes_on_the_results": {"notes": ["The remaining notes are on the crystal's structure and ground state.", "The crystal's relaxation began in space group P-31c with 18 atoms in the primitive cell, and didn't keep that symmetry.", "The electrons with a U may settle in several states, and this is the lowest that a search found in this cell."]}, "run_times": {"this_property": ["Our DFT code, r²SCAN+U single point with density of states (36 atoms, 45 k-points, 539-point k-mesh for the density of states, spin-polarised): 3.7 min on 16 vCPUs (AMD EPYC)."]}}